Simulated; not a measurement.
{"subject": "a clean grain boundary", "material": "Ru (hcp)", "boundary": "(11-25)[1-100] symmetric tilt boundary", "method": "Plane-wave PAW DFT in our DFT code, at 0 K, without vibrations or spin–orbit coupling. The cell is a periodic bicrystal of 66 atoms, with two equivalent boundaries about 12 Å apart. r²SCAN relaxed its atoms (to 0.01 eV/Å, from a shaken start in place of the program's test for saddles) and its third vector, with the other two held at r²SCAN's bulk lattice. The boundary's energy is the bicrystal's excess over the perfect crystal, on the same k-points in the plane. The work of separation is the energy to part one boundary into two faces in the same repeat, so it has no plastic work and no larger reconstruction. The faces are as the cut leaves them, and may keep part of the boundary. r²SCAN relaxed the faces on a coarser mesh, and their energy is on the bicrystal's. The values in PBEsol and RPBE are single points on r²SCAN's structures, scaled evenly to each method's own bulk volume. The bicrystal's mesh has 90 k-points, a Gaussian smearing of 0.15 eV is extrapolated to none, and the smooth cutoff's middle is 450 eV in r²SCAN, 450 eV in PBEsol and 450 eV in RPBE. The search for lower electronic states was on for these energies.", "search": "Potentials only proposed the structures. 964 trials, many with annealing, varied the grains' slide and the boundary's number of atoms, in repeats of up to 2 coincidence cells. Most ran on the learned potential NEP89, and the learned potential PET-MAD ranked the best. The first two searches, which were independent, ended on the same energy. r²SCAN relaxed 4 candidates, and this is the lowest that ended soundly, or the simplest within 0.003 J/m² plus 0.7% of it. The cut is the weakest that the potential found among 53 flat and wavy ones, with the two weakest compared in r²SCAN.", "lab_check": "This sort missed its lab check, of clean boundaries in metals. The median of three of our higher-energy boundaries stood for a polycrystal. The energies were measured hot, and ours are at 0 K. Works of separation are unchecked.", "our_tests": "These are of samples from all our crystals. Of 62 boundaries searched again, about three times as long and from other seeds, 4 fell by 3 to 5% in energy and no other by over 1%. In 30, grains 1.7 times as thick changed the energy by 1.3% on average (at most 6.5%), and the excess volume by 0.03 Å (10% of its mean). Relaxing 13 again, with no symmetry and the program's own tolerances and test for saddles, left 12 within 0.5%, while one grain of the other transformed. On six, VASP's r²SCAN was within 3% of our DFT code's in the work of separation, and in the energy within 4%, or 0.003 J/m² for a twin of 0.02.", "geometry": {"relation": "The upper grain is the lower one turned by 180° about the boundary's normal.", "disorientation_deg": 64, "lower_grain's_directions": {"x": "[1-100]", "y": "[5 5 -10 -6]"}, "r²SCAN_lattice_constants_A": [2.704, 2.704, 4.262], "in_series": ["symmetric tilt about [1-100], at 64° (the tilt angle, which is 0° on (0001))"]}, "boundary_energy_J_m2": {"r²SCAN": 2.145, "PBEsol": 2.286, "RPBE": 1.956}, "work_of_separation_J_m2": {"r²SCAN": 4.76, "PBEsol": 5.13, "RPBE": 3.96}, "agreement": "The methods agree on the sign of the boundary's energy, and span 15% of r²SCAN's value. The methods agree on the sign of the work of separation, and span 25% of r²SCAN's value.", "r²SCAN_form": {"about": "A bond joins atoms within 3.24 Å. An atom is disturbed if its nearest shells, of twelve or more atoms, lie, as a root mean square, over a tenth of the shortest bond from their places in either grain. A hole's radius is the distance from its middle to the nearest nucleus. Counts are for one boundary.", "excess_volume_A3_per_A2": 0.32, "repeat_in_coincidence_cells": 1, "repeat's_area_A2": 37.4, "the_boundary's_plane_is": "a mirror", "disturbed_atoms_per_nm2": 29.4, "net_bonds_missing_per_nm2": 16.0, "bonds_cut_in_separation_per_nm2": 48.1, "shortest_distances_A": {"bicrystal": {"Ru–Ru": 2.29}, "bulk": {"Ru–Ru": 2.64}}, "roomiest_hole's_radius_A": {"bicrystal": 2.22, "bulk": 1.89}}, "r²SCAN_sites": {"about": "The 11 most disturbed of the boundary's unlike sites, and then the bulk's.", "columns": ["element", "height_over_the_boundary_A", "in_each_repeat", "bonds", "shortest_bond_A", "mean_bond_A", "voronoi_volume_A3", "bader_charge_e"], "rows": [["Ru", 0.0, 1, 12, 2.72, 2.77, 15.5, -0.03], ["Ru", 0.0, 1, 12, 2.62, 2.86, 16.4, 0.01], ["Ru", 0.0, 1, 10, 2.51, 2.61, 13.7, -0.04], ["Ru", 1.15, 2, 10, 2.29, 2.61, 13.6, 0.0], ["Ru", 1.28, 2, 11, 2.55, 2.67, 14.0, -0.02], ["Ru", 1.88, 2, 11, 2.56, 2.69, 14.7, 0.01], ["Ru", 1.53, 2, 12, 2.57, 2.74, 14.6, 0.0], ["Ru", 2.4, 2, 11, 2.51, 2.65, 13.6, 0.0], ["Ru", 2.99, 2, 12, 2.6, 2.71, 14.0, 0.01], ["Ru", 3.49, 2, 12, 2.49, 2.67, 13.3, 0.03], ["Ru", 2.68, 2, 12, 2.49, 2.68, 13.6, 0.0], ["Ru", "bulk", null, 12, 2.64, 2.67, 13.5, 0.0]]}, "r²SCAN_other_forms": [{"repeat_in_coincidence_cells": 1, "boundary_energy_J_m2": 2.189, "excess_volume_A3_per_A2": 0.26}, {"repeat_in_coincidence_cells": 1, "boundary_energy_J_m2": 2.196, "excess_volume_A3_per_A2": 0.3}], "r²SCAN_structure": {"about": "The relaxed bicrystal, in Cartesian Å. One boundary lies at z = 12.22, and the other at about 0.", "cell": [[4.684, 0.0, 0.0], [-2.342, 7.992, 0.0], [0.0, 0.0, 24.442]], "atoms": ["Ru 2.60 1.37 0.00", "Ru 0.33 0.03 0.00", "Ru -0.39 4.56 0.00", "Ru 1.95 5.66 1.15", "Ru 0.36 2.24 1.28", "Ru -0.34 6.81 1.53", "Ru 2.74 3.34 1.88", "Ru 1.93 7.96 2.40", "Ru 0.33 4.54 2.68", "Ru 1.97 1.12 2.99", "Ru 2.79 5.71 3.49", "Ru -0.42 2.29 3.76", "Ru 0.38 6.85 4.12", "Ru 1.95 3.42 4.44", "Ru 0.40 0.01 4.87", "Ru -0.37 4.56 5.22", "Ru 2.72 1.15 5.55", "Ru 1.94 5.71 5.95", "Ru 0.40 2.28 6.27", "Ru -0.38 6.85 6.67", "Ru 2.71 3.43 7.00", "Ru 1.94 7.98 7.36", "Ru 0.39 4.57 7.78", "Ru 1.96 1.15 8.11", "Ru 2.76 5.70 8.46", "Ru -0.44 2.28 8.73", "Ru 0.38 6.87 9.23", "Ru 2.01 3.45 9.55", "Ru 0.41 0.03 9.82", "Ru -0.40 4.65 10.34", "Ru 2.68 1.18 10.69", "Ru 1.98 5.75 10.94", "Ru 0.39 2.33 11.07", "Ru 2.01 7.96 12.22", "Ru 2.73 3.43 12.22", "Ru -0.25 6.63 12.22", "Ru 0.39 2.33 13.37", "Ru 1.98 5.75 13.50", "Ru 2.68 1.18 13.75", "Ru -0.40 4.65 14.10", "Ru 0.41 0.03 14.62", "Ru 2.01 3.45 14.90", "Ru 0.38 6.87 15.21", "Ru -0.44 2.28 15.71", "Ru 2.76 5.70 15.98", "Ru 1.96 1.15 16.34", "Ru 0.39 4.57 16.66", "Ru 1.94 7.98 17.09", "Ru 2.71 3.43 17.44", "Ru -0.38 6.85 17.77", "Ru 0.40 2.28 18.17", "Ru 1.94 5.71 18.49", "Ru 2.72 1.15 18.89", "Ru -0.37 4.56 19.22", "Ru 0.40 0.01 19.58", "Ru 1.95 3.42 20.00", "Ru 0.38 6.85 20.33", "Ru -0.42 2.29 20.69", "Ru 2.79 5.71 20.95", "Ru 1.97 1.12 21.45", "Ru 0.33 4.54 21.77", "Ru 1.93 7.96 22.04", "Ru 2.74 3.34 22.57", "Ru -0.34 6.81 22.91", "Ru 0.36 2.24 23.16", "Ru 1.95 5.66 23.29"]}, "notes_on_the_results": {"doubts": ["In r²SCAN the cleaved cell is spin-polarised."]}, "run_times": ["search for the boundary's low forms, on the learned potential NEP89 (in LAMMPS) and the learned potential PET-MAD, 2 runs: 260 to 428 s each on 16 vCPUs (AMD EPYC, Intel Xeon).", "r²SCAN relaxation of the bulk, in our DFT code (2 atoms): 21 s on 16 vCPUs (AMD EPYC).", "r²SCAN relaxation of one form of the boundary, with single points of it and of the perfect crystal, in our DFT code, 3 runs (64 to 68 atoms): 218 to 275 s each on 16 vCPUs (AMD EPYC).", "r²SCAN relaxation of one form of the boundary, with single points of it and of the perfect crystal, in our DFT code (134 atoms): 431 s on 32 vCPUs (AMD EPYC).", "r²SCAN single points of the bicrystal and the perfect crystal, in our DFT code, 3 runs (64 to 68 atoms): 781 to 921 s each on 16 vCPUs (AMD EPYC).", "search for the weakest cut, on the learned potential PET-MAD (66 atoms): 93 s on 16 vCPUs (AMD EPYC).", "r²SCAN relaxation and single point of the cleaved cell, in our DFT code, 2 runs (66 atoms): 2,630 to 5,234 s each on 16 vCPUs (AMD EPYC).", "PBEsol relaxation of the bulk, in our DFT code (2 atoms): 17 s on 16 vCPUs (AMD EPYC).", "PBEsol single points of the bicrystal and the perfect crystal, in our DFT code (66 atoms): 428 s on 16 vCPUs (AMD EPYC).", "PBEsol single point of the cleaved cell, in our DFT code (66 atoms): 598 s on 16 vCPUs (AMD EPYC).", "RPBE relaxation of the bulk, in our DFT code (2 atoms): 17 s on 16 vCPUs (AMD EPYC).", "RPBE single points of the bicrystal and the perfect crystal, in our DFT code (66 atoms): 433 s on 16 vCPUs (AMD EPYC).", "RPBE single point of the cleaved cell, in our DFT code (66 atoms): 738 s on 16 vCPUs (AMD EPYC)."]}